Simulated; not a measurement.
{"material": "amorphous SiO₂/largely crystalline HfO₂ with an oxide layer of Gd", "family": "dipole layers between amorphous silica and largely crystalline hafnia", "design": {"dopant": "Gd", "codopant": null, "share": 50}, "added_cations_1e14_per_cm2": {"Gd": 7.26}, "method": "Learned potentials made this structure. NEP89 quenched the two films, and PET-MAD relaxed them, and then, with every mass set to 25 u, melted the middle of the stack at 5000 K, held it at 3200 K for 4.5 ps, cooled it to 1400 K in 9 ps and then to 100 K, and relaxed it. r²SCAN in VASP at 420 eV (PAW, Γ point, dipole correction) then relaxed it for up to 12 steps, towards 0.12 eV/Å. Atoms tagged 0 stayed where the potentials put them, and those tagged 2 moved as one body. A threshold shift is the vacuum step of a blank, which is the same stack with a layer of HfO₂, less this stack's. The learned potential is poor for open 4f shells, so it melted Y in place of Gd, and only the DFT relaxation tells the two apart. There Gd is trivalent, with its 4f electrons held in the core, so their levels are left out of the gap. Our DFT code has no PAW file of Eu, Gd or Yb with 4f in the core, so VASP calculated these cells. The undoped ones are our DFT code's.", "check_against_measurements": "This method missed its check: for six elements, differences between mean shifts were 0.32 V off, where 0.25 was allowed and predicting no change gives 0.44. That supports a large change's direction, and not its size. The other quantities are unchecked. Measured with Gd alone, in other stacks: about −0.35 V from a cap of unknown dose, though +0.11 V without the gate's silicon overlayer (Caraveo-Frescas et al., Applied Physics Letters, 2012).", "limits": "There is no silicon channel, gate metal or fixed charge, and the layer was put at the interface by hand. The potentials have no explicit long-range electrostatics. PET-MAD's energies favour large dipoles more than r²SCAN's do, so it probably exaggerates differences between layers. The slab's free faces can set its gap. The melt's height is fixed by an assumed volume for each oxide, which the added thickness mostly repeats.", "note": "This is one small glass. Its step scatters from glass to glass by 0.6 to 1.2 V, depending on the layer, so only the mean of many is a prediction. A state's shares are of its weight inside VASP's PAW spheres, and another division would give other shares.", "zero_of_the_shifts": "The blank only adds HfO₂ to HfO₂, which should shift nothing, yet its vacuum step lies 0.26 ± 0.05 V from that of the stack with no layer, for an unknown cause. So the zero of these shifts is unsure by about that much, and those from the blank were mostly more negative than the measured ones.", "threshold_shift_of_all_cells_V": {"mean": -0.396, "standard_error": 0.07, "cells": 127, "mean_from_the_stack_with_no_layer": -0.132}, "r2SCAN": {"vacuum_step_hafnia_less_silica_eV": -1.859, "slab_gap_eV": 4.06, "highest_filled_state_shares": {"O": 0.9, "Si": 0.0, "Hf": 0.0, "Gd": 0.09}, "lowest_empty_state_shares": {"O": 0.17, "Si": 0.0, "Hf": 0.82, "Gd": 0.0}, "threshold_shift_V": 0.082, "largest_force_left_eV_per_angstrom": 0.129, "dopants": {"Gd": {"effective_coordination_number": 5.3, "oxygen_bond_angstrom": 2.286, "share_of_its_oxygens_on_Si": 0.62, "share_of_its_oxygens_on_Hf": 0.45}}, "Si_O_Si_bridges": 40, "oxygens_on_one_Si": 16, "O_O_bonds": 0}, "structure_from_the_learned_potentials": {"cell_angstrom": [10.5, 10.5, 30.0], "elements": "O O Si O Si Si Si O O O O Si O O O O O O O Si O Si O Si O Si Si O O Si O Si O O O O O Si O O Si O Si Si O O Si O O O O Si Si O O O Si O Si O O O O O O O O Si O Si Si O O O O O Hf O O Hf Hf Hf O O Hf O O O O O Hf O O Hf Hf Hf Hf O O O O O Hf O Hf O O O Hf O O O O O O O Hf Hf Hf Hf Hf O Hf Hf O O O O O O Hf O O Hf O O O Hf O O Hf O O O O O O Gd O O O O Gd O Gd O Gd Gd Gd O O O Gd Gd", "tags": "10101110010010010110101010010010010000111011101000000100111001110110001011212111111121122221121212111121122121122222111111212111111121111221111111111111111111111111", "positions_angstrom": [[2.514, 1.795, 12.463], [4.858, 1.587, 7.792], [4.956, 6.781, 9.729], [4.294, 5.002, 6.87], [1.474, 3.032, 12.152], [3.404, 0.718, 11.626], [2.088, 8.396, 15.047], [9.667, 4.363, 6.274], [8.791, 8.791, 8.418], [3.405, 8.493, 16.017], [9.619, 6.216, 7.938], [8.195, 3.984, 6.895], [4.315, 5.661, 10.705], [8.882, 0.385, 5.323], [7.023, 5.058, 6.539], [8.037, 5.29, 10.556], [2.601, 3.229, 6.059], [4.779, 0.586, 12.486], [8.624, 2.744, 10.94], [2.325, 1.642, 6.159], [0.654, 8.612, 12.447], [7.65, 1.052, 6.169], [9.952, 5.66, 12.367], [9.894, 7.629, 8.674], [2.777, 9.742, 11.318], [5.708, 5.776, 7.127], [1.197, 8.036, 6.398], [2.831, 9.112, 13.752], [0.794, 8.129, 7.996], [0.125, 5.529, 6.844], [5.697, 7.875, 10.712], [8.999, 10.402, 8.424], [2.305, 1.253, 7.762], [2.804, 7.059, 12.124], [0.942, 1.291, 5.417], [7.701, 0.554, 7.721], [5.988, 5.991, 8.715], [3.509, 1.893, 8.669], [8.001, 7.413, 12.043], [5.977, 8.26, 13.507], [3.445, 5.537, 12.085], [0.524, 9.231, 5.546], [6.626, 8.33, 11.995], [2.221, 8.56, 12.285], [0.465, 3.255, 13.387], [8.339, 3.732, 8.492], [8.088, 4.207, 16.648], [3.242, 3.494, 8.679], [4.696, 9.592, 7.235], [5.389, 7.23, 6.465], [7.774, 2.646, 6.116], [4.857, 0.524, 6.534], [4.173, 8.086, 7.143], [6.299, 3.153, 10.285], [3.883, 7.493, 8.637], [3.593, 0.827, 5.55], [7.724, 3.805, 10.003], [0.804, 9.156, 15.539], [9.021, 6.342, 11.297], [1.544, 5.079, 7.504], [6.196, 0.616, 5.636], [9.588, 0.891, 12.392], [2.285, 4.404, 11.835], [9.88, 7.258, 10.238], [0.556, 6.672, 5.778], [9.349, 0.513, 9.868], [9.035, 4.086, 15.342], [10.387, 0.167, 5.903], [2.803, 8.039, 6.282], [2.924, 4.26, 7.274], [9.801, 1.616, 10.97], [10.269, 0.291, 7.514], [2.465, 1.007, 20.322], [8.409, 1.005, 21.867], [6.04, 4.582, 22.853], [5.78, 4.607, 18.822], [1.765, 6.328, 23.83], [5.048, 6.354, 21.316], [4.95, 2.795, 21.35], [1.932, 6.336, 19.834], [6.486, 9.907, 18.004], [2.51, 2.62, 16.258], [7.005, 2.3, 13.518], [8.396, 8.061, 21.834], [9.45, 1.079, 23.608], [7.674, 2.892, 20.36], [3.029, 2.656, 18.233], [6.038, 1.081, 22.86], [8.236, 2.829, 23.954], [3.095, 8.08, 23.791], [6.928, 6.334, 22.235], [7.381, 9.816, 20.137], [4.312, 3.858, 16.371], [1.765, 9.825, 23.833], [4.034, 8.092, 21.967], [6.928, 2.83, 22.235], [1.822, 2.932, 19.904], [8.234, 6.324, 23.95], [0.318, 7.664, 19.918], [2.946, 8.255, 20.077], [7.834, 8.122, 18.046], [10.285, 2.382, 19.836], [9.452, 4.58, 23.595], [1.771, 4.331, 15.735], [5.333, 2.966, 17.969], [3.091, 1.077, 23.781], [0.014, 2.821, 22.892], [8.771, 3.732, 18.025], [6.928, 9.831, 22.238], [8.481, 4.667, 21.873], [2.548, 6.389, 21.924], [8.234, 9.825, 23.961], [0.013, 6.327, 22.894], [0.012, 9.825, 22.903], [6.038, 8.081, 22.862], [0.725, 4.574, 24.668], [4.041, 4.586, 21.928], [3.958, 1.071, 21.929], [10.352, 10.491, 16.67], [9.095, 4.307, 19.884], [6.387, 6.468, 18.32], [6.748, 3.277, 16.381], [9.45, 8.08, 23.604], [8.855, 8.241, 19.816], [3.093, 4.581, 23.78], [5.423, 6.614, 16.549], [9.938, 10.058, 20.12], [2.479, 9.72, 22.016], [8.749, 0.208, 17.879], [1.617, 9.742, 18.197], [3.49, 8.753, 18.065], [4.936, 9.858, 21.424], [0.725, 1.08, 24.677], [8.567, 1.136, 19.706], [7.897, 6.25, 19.967], [5.365, 8.194, 18.773], [3.073, 4.606, 20.105], [1.764, 2.826, 23.828], [0.724, 8.074, 24.675], [9.135, 7.401, 14.629], [1.377, 9.734, 20.182], [0.756, 1.657, 16.369], [0.551, 4.811, 19.793], [2.478, 2.927, 21.935], [9.22, 0.183, 15.041], [3.946, 1.618, 15.119], [4.529, 10.382, 17.671], [5.301, 3.276, 14.46], [7.769, 5.778, 16.876], [6.483, 9.561, 15.999], [7.304, 9.797, 11.871], [4.258, 5.06, 13.434], [9.167, 2.167, 14.179], [3.73, 1.322, 10.152], [9.348, 9.193, 13.288], [2.686, 6.69, 18.012], [7.184, 7.534, 15.439], [3.392, 5.861, 16.05], [6.679, 1.408, 11.587], [0.696, 2.412, 10.818], [1.813, 6.844, 14.791], [6.523, 1.413, 18.586], [0.029, 5.52, 14.387], [4.78, 10.044, 14.677]]}, "structure_after_r2SCAN": {"cell_angstrom": [10.5, 10.5, 30.0], "elements": "O O Si O Si Si Si O O O O Si O O O O O O O Si O Si O Si O Si Si O O Si O Si O O O O O Si O O Si O Si Si O O Si O O O O Si Si O O O Si O Si O O O O O O O O Si O Si Si O O O O O Hf O O Hf Hf Hf O O Hf O O O O O Hf O O Hf Hf Hf Hf O O O O O Hf O Hf O O O Hf O O O O O O O Hf Hf Hf Hf Hf O Hf Hf O O O O O O Hf O O Hf O O O Hf O O Hf O O O O O O Gd O O O O Gd O Gd O Gd Gd Gd O O O Gd Gd", "tags": "10101110010010010110101010010010010000111011101000000100111001110110001011212111111121122221121212111121122121122222111111212111111121111221111111111111111111111111", "positions_angstrom": [[2.306, 1.952, 12.28], [4.858, 1.587, 7.792], [4.929, 6.778, 9.711], [4.294, 5.002, 6.87], [1.247, 3.2, 12.074], [3.172, 0.793, 11.567], [1.691, 8.643, 14.806], [9.667, 4.363, 6.274], [8.791, 8.791, 8.418], [2.934, 8.746, 15.864], [9.619, 6.216, 7.938], [8.195, 3.984, 6.895], [4.24, 5.709, 10.713], [8.882, 0.385, 5.323], [7.023, 5.058, 6.539], [7.899, 5.334, 10.529], [2.601, 3.229, 6.059], [4.471, 0.601, 12.514], [8.361, 2.731, 10.932], [2.325, 1.642, 6.159], [0.392, 8.694, 12.264], [7.65, 1.052, 6.169], [9.744, 5.661, 12.34], [9.894, 7.629, 8.674], [2.475, 9.895, 11.114], [5.708, 5.776, 7.127], [1.197, 8.036, 6.398], [2.551, 9.252, 13.538], [0.794, 8.129, 7.996], [0.125, 5.529, 6.844], [5.615, 7.932, 10.642], [8.999, 10.402, 8.424], [2.305, 1.253, 7.762], [2.583, 7.215, 11.867], [0.942, 1.291, 5.417], [7.701, 0.554, 7.721], [5.988, 5.991, 8.715], [3.509, 1.893, 8.669], [7.896, 7.542, 11.941], [5.831, 8.352, 13.404], [3.203, 5.699, 11.976], [0.524, 9.231, 5.546], [6.499, 8.438, 11.918], [1.953, 8.684, 12.074], [0.334, 3.364, 13.392], [8.339, 3.732, 8.492], [7.624, 4.406, 16.535], [3.242, 3.494, 8.679], [4.696, 9.592, 7.235], [5.389, 7.23, 6.465], [7.774, 2.646, 6.116], [4.857, 0.524, 6.534], [4.173, 8.086, 7.143], [6.126, 3.271, 10.071], [3.883, 7.493, 8.637], [3.593, 0.827, 5.55], [7.593, 3.863, 9.939], [0.427, 9.509, 15.186], [8.88, 6.404, 11.255], [1.544, 5.079, 7.504], [6.196, 0.616, 5.636], [9.548, 1.004, 12.373], [2.074, 4.55, 11.706], [9.838, 7.232, 10.222], [0.556, 6.672, 5.778], [9.318, 0.539, 9.856], [8.553, 4.288, 15.22], [10.387, 0.167, 5.903], [2.803, 8.039, 6.282], [2.924, 4.26, 7.274], [9.628, 1.698, 10.933], [10.269, 0.291, 7.514], [1.959, 1.32, 20.113], [7.903, 1.327, 21.644], [5.538, 4.908, 22.618], [5.288, 4.894, 18.654], [1.263, 6.654, 23.595], [4.541, 6.676, 21.107], [4.444, 3.114, 21.13], [1.445, 6.647, 19.633], [6.044, 10.183, 17.834], [2.045, 2.885, 16.106], [6.625, 2.451, 13.334], [7.904, 8.406, 21.626], [8.948, 1.405, 23.373], [7.173, 3.198, 20.15], [2.559, 2.911, 18.077], [5.536, 1.407, 22.625], [7.734, 3.155, 23.719], [2.592, 8.406, 23.556], [6.426, 6.66, 22.0], [6.914, 10.129, 19.93], [3.854, 4.071, 16.228], [1.263, 10.151, 23.598], [3.541, 8.418, 21.753], [6.426, 3.156, 22.0], [1.337, 3.251, 19.712], [7.732, 6.649, 23.715], [-0.157, 7.997, 19.71], [2.465, 8.57, 19.881], [7.378, 8.39, 17.882], [9.8, 2.721, 19.712], [8.95, 4.906, 23.36], [1.308, 4.626, 15.748], [4.844, 3.242, 17.828], [2.588, 1.403, 23.546], [-0.489, 3.147, 22.656], [8.326, 3.864, 17.882], [6.426, 10.157, 22.003], [7.984, 4.96, 21.652], [2.05, 6.712, 21.707], [7.732, 10.151, 23.726], [-0.49, 6.653, 22.659], [-0.49, 10.151, 22.668], [5.536, 8.407, 22.627], [0.223, 4.9, 24.433], [3.546, 4.909, 21.71], [3.46, 1.391, 21.712], [9.95, 10.718, 16.499], [8.633, 4.572, 19.698], [5.921, 6.748, 18.202], [6.262, 3.521, 16.26], [8.948, 8.406, 23.368], [8.396, 8.581, 19.632], [2.59, 4.907, 23.545], [5.027, 6.924, 16.431], [9.472, 10.387, 19.944], [1.99, 10.042, 21.798], [8.346, 0.47, 17.717], [1.155, 10.008, 17.984], [3.046, 9.011, 17.888], [4.438, 10.184, 21.208], [0.223, 1.406, 24.442], [8.101, 1.454, 19.489], [7.362, 6.596, 19.846], [4.903, 8.5, 18.621], [2.573, 4.923, 19.897], [1.262, 3.152, 23.593], [0.222, 8.4, 24.44], [8.874, 7.583, 14.621], [0.902, 10.041, 19.969], [0.297, 1.905, 16.226], [0.061, 5.141, 19.606], [1.985, 3.244, 21.716], [8.783, 0.409, 14.937], [3.474, 1.867, 14.991], [4.103, 10.611, 17.343], [4.911, 3.453, 14.299], [7.344, 5.973, 16.847], [6.177, 9.855, 15.872], [7.114, 9.935, 11.754], [3.89, 5.317, 13.422], [8.819, 2.375, 14.007], [3.8, 1.36, 10.162], [9.138, 9.37, 13.221], [2.242, 7.002, 17.842], [6.88, 7.794, 15.371], [3.027, 6.12, 15.869], [6.26, 1.493, 11.398], [0.432, 2.639, 10.746], [1.432, 7.087, 14.602], [6.046, 1.673, 18.402], [-0.337, 5.716, 14.408], [4.367, 10.298, 14.707]]}, "run_times": ["melt and quench of 2 cells with the learned potential PET-MAD, 64 runs (164 atoms): 2,354 to 4,982 s each on 4 vCPUs (AMD EPYC, Intel Xeon).", "r²SCAN relaxation in VASP, 128 runs (164 atoms): 1,077 to 14,718 s each on 16 vCPUs (AMD EPYC, Intel Xeon).", "HSE06 single point in VASP, 4 runs (164 atoms): 1,086 to 1,858 s each on 16 vCPUs (AMD EPYC)."]}